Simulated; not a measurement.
{"guest": "Pt", "face": "Mo(110)", "about": "Pt in place of Mo, from the face inwards. That bears on whether it gathers at the face of a growing film of Mo, or is buried in it. The face was cut from the crystal with a = 3.15 Å.", "method": "Plane-wave PAW DFT in VASP 6.6.1, with its usual datasets at 450 eV. rev-vdW-DF2 made the structures, from the proposals of the learned potential PET-MAD. RPBE, BEEF-vdW and r²SCAN+rVV10 are single points on those, with all lengths scaled to each one's own lattice. The face is an ideal one, in a small cell with no other defect, and energies are electronic unless they say otherwise. The slab is Mo48, 11.1 Å thick with its lowest 16 atoms held, in a cell of 0.56 nm² by 24.6 Å. Its k-mesh is 3×3 for structures and 5×5 for energies, which are extrapolated from a Gaussian smearing of 0.2 eV, and have a dipole correction. The slab's runs have no spin, and each state was tested for a magnet from one start in rev-vdW-DF2. Against rev-vdW-DF2's, lengths are +0.9% in RPBE, +0.6% in BEEF-vdW, +0.0% in r²SCAN+rVV10. The guest is counted from solid Pt, and the atom that it replaces from solid Mo.", "search": "One Mo atom was replaced in each of 3 of its planes. At each site, PET-MAD relaxed 32 starts up to 1.5 Å off the site, and DFT the lowest one or two that stayed within 2.4 Å of it and left the other atoms on theirs. Any structure in which whole planes of the film had slid was set aside, even if lower, since these values are for the unfaulted film. The guest may be lower between the atoms, on top of the face, or where a neighbour has filled the site, none of which is sought here, and nor is any barrier.", "known_errors": ["Our check against measurements, mostly quoted ones, had only lone atoms in pure metals, with no halogen and only two on a lattice site. It added the interstitials' zero-point energies. For the deepest H's energy against the enthalpy of solution in the bulk, in 14 cases (H), rev-vdW-DF2 was off by a mean 0.11 eV (24% of their mean size), and by 21% in the changes between them, which met our mark. The first figure is 42% in RPBE, 52% in BEEF-vdW and 23% in r²SCAN+rVV10. For the face's state against the deepest, beside the enthalpy of segregation, in 15 cases (C, S, Si and H), rev-vdW-DF2 was off by a mean 0.29 eV (23% of their mean size), and by 56% in the changes between them, which missed our mark. The first figure is 25% in RPBE, 25% in BEEF-vdW and 30% in r²SCAN+rVV10. Those on a lattice site were off by 0.70 eV (50%) and 0.75 eV (79%), against measurements that we had marked beforehand as weak.", "In random samples, the differences between a case's states and tops moved by a mean 0.01 eV (1% of their mean size) and at most 0.10 eV, in 174 cases, with two more k-points each way in rev-vdW-DF2. Lone atoms' formation energies then moved by a mean 0.01 eV (1% of their mean size) and at most 0.14 eV, in 171 cases. The Bader charges' grid wasn't tested.", "Our DFT code, a second code with its own datasets, differed on the energies between states and tops by a mean 0.02 eV (1% of their mean size) and at most 0.14 eV, in 122 cases, and in r²SCAN+rVV10 by a mean 0.02 eV (1% of their mean size) and at most 0.15 eV, in 122 cases. It didn't repeat the formation energies.", "On lattice sites, a larger slab moved those differences in rev-vdW-DF2 by a mean 0.11 eV (13% of their mean size) and at most 0.53 eV, in 18 cases, and the formation energies by a mean 0.09 eV (5% of their mean size) and at most 0.59 eV, in 20 cases.", "Between the atoms, a larger slab moved those differences in rev-vdW-DF2 by a mean 0.08 eV (4% of their mean size) and at most 0.37 eV, in 9 cases, and the formation energies by a mean 0.05 eV (4% of their mean size) and at most 0.20 eV, in 9 cases.", "With three times the starts, on the same potential, 1 of 119 states and 1 of 15 tops were new or over 0.05 eV lower."], "sites": [{"site_under_the_outermost_atoms_Å": 0.0, "the_guest_lies": "in the site", "formation_energy_eV": {"rev-vdW-DF2": -0.93, "RPBE": -0.97, "BEEF-vdW": -0.95, "r²SCAN+rVV10": -0.98, "range": "0.05 eV, 5% of their mean size", "signs": "agree"}, "energy_over_that_at_4.4_Å_eV": {"rev-vdW-DF2": -1.27, "RPBE": -1.31, "BEEF-vdW": -1.34, "r²SCAN+rVV10": -1.32, "range": "0.07 eV, 5% of their mean size", "signs": "agree"}, "in_rev-vdW-DF2": {"move_off_the_site_Å": 0.01, "height_over_the_clean_face's_outermost_atoms_Å": -0.01, "nearest_neighbours_Å": {"Mo": [2.71, 2.71, 2.81, 2.81, 2.81, 2.81, 3.03, 3.03, 3.12, 3.12]}, "bader_charge_e": -1.14, "largest_move_of_a_film_atom_Å": 0.09, "it_and_its_neighbours_Å": "Pt 0.00 0.00 -0.01; Mo -1.32 0.93 -2.18; Mo 1.32 -0.93 -2.18; Mo 2.64 0.95 0.01; Mo 0.02 2.81 0.01; Mo -0.02 -2.81 0.01; Mo -2.64 -0.95 0.01; Mo 1.27 1.80 -2.10; Mo -1.27 -1.80 -2.10; Mo 2.55 -1.80 0.00; Mo -2.55 1.80 0.00"}}, {"site_under_the_outermost_atoms_Å": 2.1, "the_guest_lies": "in the site", "formation_energy_eV": {"rev-vdW-DF2": 0.36, "RPBE": 0.39, "BEEF-vdW": 0.43, "r²SCAN+rVV10": 0.37, "range": "0.07 eV, 18% of their mean size", "signs": "agree"}, "energy_over_that_at_4.4_Å_eV": {"rev-vdW-DF2": 0.02, "RPBE": 0.04, "BEEF-vdW": 0.03, "r²SCAN+rVV10": 0.04, "range": "0.02 eV, of values near zero", "signs": "too near zero to tell"}, "in_rev-vdW-DF2": {"move_off_the_site_Å": 0.04, "height_over_the_clean_face's_outermost_atoms_Å": -2.17, "nearest_neighbours_Å": {"Mo": [2.76, 2.76, 2.77, 2.77, 2.77, 2.77, 2.82, 2.82, 3.01, 3.01, 3.07, 3.07, 3.09, 3.09]}, "bader_charge_e": -1.16, "largest_move_of_a_film_atom_Å": 0.14, "it_and_its_neighbours_Å": "Pt 0.00 0.00 -2.17; Mo 1.31 -0.93 -4.41; Mo -1.31 0.93 -4.41; Mo 2.61 0.93 -2.11; Mo 0.01 2.77 -2.11; Mo -0.01 -2.77 -2.11; Mo -2.61 -0.93 -2.11; Mo 1.36 -0.97 0.10; Mo -1.37 0.96 0.10; Mo 1.25 1.77 -0.08; Mo -1.25 -1.77 -0.08; Mo 2.50 -1.77 -2.12; Mo -2.51 1.77 -2.12; Mo 1.27 1.79 -4.34; Mo -1.27 -1.80 -4.34"}}, {"site_under_the_outermost_atoms_Å": 4.4, "the_guest_lies": "in the site", "formation_energy_eV": {"rev-vdW-DF2": 0.34, "RPBE": 0.35, "BEEF-vdW": 0.39, "r²SCAN+rVV10": 0.34, "range": "0.05 eV, 14% of their mean size", "signs": "agree"}, "in_rev-vdW-DF2": {"move_off_the_site_Å": 0.02, "height_over_the_clean_face's_outermost_atoms_Å": -4.39, "nearest_neighbours_Å": {"Mo": [2.77, 2.77, 2.78, 2.78, 2.78, 2.78, 2.81, 2.81, 3.09, 3.09, 3.09, 3.09, 3.12, 3.12]}, "bader_charge_e": -1.21, "largest_move_of_a_film_atom_Å": 0.06, "it_and_its_neighbours_Å": "Pt 0.00 0.00 -4.39; Mo -1.32 0.93 -6.64; Mo 1.32 -0.93 -6.64; Mo -2.62 -0.93 -4.36; Mo 0.01 2.78 -4.36; Mo -0.01 -2.78 -4.36; Mo 2.62 0.93 -4.36; Mo -1.31 0.93 -2.08; Mo 1.31 -0.93 -2.08; Mo -2.52 1.78 -4.37; Mo -1.27 -1.79 -6.56; Mo 2.52 -1.78 -4.37; Mo 1.27 1.79 -6.56; Mo -1.27 -1.79 -2.17; Mo 1.27 1.79 -2.17"}}], "run_times": ["rev-vdW-DF2 single points on a crystal at several volumes in VASP, 2 runs (1 atoms): 353 s each on 16 vCPUs (AMD EPYC, Intel Xeon).", "RPBE single points on a crystal at several volumes in VASP, 2 runs (1 atoms): 21 to 25 s each on 16 vCPUs (AMD EPYC).", "BEEF-vdW single points on a crystal at several volumes in VASP, 2 runs (1 atoms): 420 to 467 s each on 16 vCPUs (AMD EPYC).", "r²SCAN+rVV10 single points on a crystal at several volumes in VASP, 2 runs (1 atoms): 94 to 132 s each on 16 vCPUs (AMD EPYC).", "a search with the learned potential PET-MAD, 4 runs (48 atoms): 31 to 41 s each on 16 vCPUs (AMD EPYC, Intel Xeon).", "rev-vdW-DF2 relaxation of a slab in VASP, with the learned potential PET-MAD choosing the steps, 5 runs (48 atoms): 787 to 1,233 s each on 16 vCPUs (AMD EPYC, Intel Xeon).", "rev-vdW-DF2 single point on a slab in VASP, with Bader's charges by critic2, 4 runs (48 atoms): 798 to 1,022 s each on 16 vCPUs (AMD EPYC, Intel Xeon).", "RPBE, BEEF-vdW and r²SCAN+rVV10 single points on a slab in VASP, 4 runs (48 atoms): 2,867 to 4,160 s each on 16 vCPUs (AMD EPYC, Intel Xeon).", "rev-vdW-DF2 test for spin in VASP, 4 runs (48 atoms): 1,555 to 1,898 s each on 16 vCPUs (AMD EPYC)."]}